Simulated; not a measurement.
{"formula": "CdCrSnS4", "space_group": "Imma", "property": "relaxed structure and formation energy", "method": {"name": "r²SCAN", "program": "dft", "known_error": "On magnetic metals in our tests, it missed measured formation enthalpies by 0.08 eV per atom and volumes by 2% on average. Its competing phases and elements may have used any of our builds. Put on one zero, their energies agreed within 0.13 meV per atom in nine of ten, but about one magnetic run in fifty ended in another state."}, "notes": ["A learned potential took the relaxation's first steps, and DFT finished it. No distortion of lower symmetry was looked for, except any that an order of spins or orbitals brings, so the crystal may be unstable against one.", "The values with spin–orbit coupling rest on a further run, with no atom moved and the spins started along c. All the others leave it out.", "The hull is built from a list of measured and predicted phases of these elements, in the same method. Most of those were relaxed by a learned potential and then loosely by DFT, which in a few left the potential's cell as it was.", "In our tests the cohesive energies of 22 transition metals missed by 0.4 eV per atom on average, and a compound carries its elements' errors in proportion.", "The states at the Fermi level are averaged over about 0.1 eV.", "A label such as S1 counts that element's sites, in the structure's order.", "Our list of phases has no other structure of this formula, so none was compared.", "Without a U, r²SCAN can turn an insulating sulfide or selenide with moments into a metal, as r²SCAN did GaV₄S₈ in our tests, though most such metals had no gap in HSE06 either.", "r²SCAN can give a metal moments that are too large, or that the real one lacks, and can choose the wrong order."], "values": {"formation_energy_eV_per_atom": -0.732, "energy_above_hull_meV_per_atom": 67, "cohesive_energy_eV_per_atom": 3.54, "band_gap_eV": 0.0, "states_at_fermi_level_per_eV_per_atom": 0.25, "unenhanced_sommerfeld_coefficient_mJ_per_K2_per_mol_of_atoms": 0.59, "density_g_per_cm3": 4.53, "volume_Å3_per_atom": 21.56, "magnetic_order": "ferromagnetic", "kind_of_order_is_decided_in_this_method": true, "net_moment_μB_per_formula_unit": 2.36, "formation_energy_with_spin_orbit_eV_per_atom": -0.728, "band_gap_with_spin_orbit_eV": 0.0, "states_at_fermi_level_with_spin_orbit_per_eV_per_atom": 0.24, "dimensions_of_bonding": 3, "is_polar": false, "nearest_neighbours_Å": {"Cr–S": 2.39, "Cd–S": 2.53, "Sn–S": 2.64}, "neighbours": {"Cd": "4 S (2 at 2.53 and 2 at 2.55 Å) [CdS₄ tetrahedron, angles 96 to 116°]", "Cr": "6 S (2 at 2.39 and 4 at 2.46 Å) [CrS₆ octahedron, angles 82 to 98°]", "Sn": "6 S (4 at 2.64 and 2 at 2.65 Å) [SnS₆ octahedron, angles 79 to 101°]", "S1": "2 Cr at 2.46 Å, 1 Cd at 2.55 Å and 1 Sn at 2.65 Å", "S2": "1 Cr at 2.39 Å, 1 Cd at 2.53 Å and 2 Sn at 2.64 Å"}, "shortest_distances_of_other_pairs_Å": {"Cr–Cr": 3.7, "Cr–Sn": 3.78, "Sn–Sn": 3.78}, "lowest_mixture_of_other_formulas": [{"formula": "CdCr2S4", "space_group": "Fd-3m", "share_of_atoms": 0.5, "formation_energy_eV_per_atom": -1.015, "structure_is_from": "the Materials Project"}, {"formula": "Sn2S3", "space_group": "Pnma", "share_of_atoms": 0.357, "formation_energy_eV_per_atom": -0.491, "structure_is_from": "the Materials Project"}, {"formula": "CdS", "space_group": "P6_3mc", "share_of_atoms": 0.143, "formation_energy_eV_per_atom": -0.81, "structure_is_from": "the Materials Project"}], "energy_above_that_mixture_meV_per_atom": 67}, "structure": {"cell": {"a": 7.405, "b": 7.564, "c": 10.775}, "sites": [["Cd", "4e", 0, 0.25, 0.6297], ["Cr", "4c", 0.25, 0.25, 0.25], ["Sn", "4a", 0, 0, 0], ["S", "8h", 0, 0.0362, 0.2447], ["S", "8i", 0.2462, 0.25, 0.0278]], "relaxed_in": "r²SCAN", "before_relaxation": {"source": "a calculated one from the Alexandria database", "space_group": "Imma", "cell": {"a": 7.43, "b": 7.589, "c": 10.834}, "sites": [["Cd", "4e", 0, 0.25, 0.6295], ["Cr", "4c", 0.25, 0.25, 0.25], ["Sn", "4a", 0, 0, 0], ["S", "8h", 0, 0.0392, 0.2445], ["S", "8i", 0.2469, 0.25, 0.0307]]}}, "notes_on_the_results": {"notes": ["Through its 4 S, Cd shares corners with 6 Cr and 6 Sn. Through its 6 S, Cr shares edges with 2 Cr and 4 Sn, and corners with 6 Cd. Through its 6 S, Sn shares edges with 4 Cr and 2 Sn, and corners with 6 Cd.", "The formation energy is relative to hcp Cd, antiferromagnetic bcc Cr, grey Sn and orthorhombic S₈.", "Its electrons could fill whole bands, but these overlap the next by at least 1.14 eV."]}, "run_times": {"relaxation_and_ground_state": ["The learned potential PET-OMat, first guess at the structure, which DFT may not use (14 atoms): 9 s on 4 vCPUs (AMD EPYC).", "r²SCAN single point, 2 runs (14 atoms): 16 s (144 k-points, light settings) and 18 s (3×3×3 k-mesh, spin-polarised) on 4 vCPUs (Intel Xeon).", "r²SCAN single point, 12 runs (spin-polarised): from 10 s (14 atoms, 144 k-points, light settings) to 2.2 min (56 atoms, 48 k-points, light settings) on 16 vCPUs, summing to 7.4 min.", "r²SCAN relaxation, 2 runs (spin-polarised): 18 s (28 atoms, 64 k-points, 5 steps) and 21 s (14 atoms, 5×5×5 k-mesh, 6 steps) on 16 vCPUs.", "r²SCAN single point with band energies (14 atoms, 300 k-points, bands at 153 k-points, spin-polarised): 74 s on 16 vCPUs (Intel Xeon).", "r²SCAN single point with density of states (14 atoms, 4×4×4 k-mesh, 8×8×8 k-mesh for the density of states, spin-polarised): 25 s on 16 vCPUs (Intel Xeon).", "r²SCAN+SOC single point with density of states (14 atoms, 4×4×4 k-mesh, 8×8×8 k-mesh for the density of states): 78 s on 16 vCPUs (Intel Xeon).", "Together these used 3.0 vCPU-hours."]}}